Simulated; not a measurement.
{"formula": "Y2Pt4AuGe3", "space_group": "P-4m2", "property": "plasma frequency and Fermi velocity", "method": {"name": "r²SCAN", "program": "The DFT code and BoltzTraP2 26.3.1", "known_error": "In our tests on 28 metals, its plasma frequencies missed the measured ones by 13% in the median and were mostly too high, most of all in the magnets Fe and FeSn, at 1.7 and 2.6 times the measured."}, "notes": ["BoltzTraP2 interpolated the bands from 693 irreducible k-points. The sums over the Fermi surface are at 300 K, without spin–orbit coupling. The plasma frequency is Drude's, unscreened. All electrons are taken to have one mean free path λ, which isn't calculated. Correlations that make electrons heavier are left out."], "values": {"plasma_frequency_eV": 3.98, "rms_fermi_velocity_1e5_m_per_s": 4.46, "resistivity_times_mean_free_path_1e-16_ohm_m2": 15.4, "lowest_plasma_frequency_eV": 2.92, "highest_plasma_frequency_eV": 4.41, "resistivity_times_mean_free_path_along_best_axis_1e-16_ohm_m2": 12.5, "resistivity_times_mean_free_path_along_worst_axis_1e-16_ohm_m2": 28.8}, "structure": {"cell": {"a": 4.029, "c": 11.47}, "sites": [["Y", "2g", 0, 0.5, 0.2518], ["Pt", "1a", 0, 0, 0], ["Pt", "1b", 0.5, 0.5, 0], ["Pt", "2g", 0, 0.5, 0.6625], ["Au", "1c", 0.5, 0.5, 0.5], ["Ge", "1d", 0, 0, 0.5], ["Ge", "2g", 0, 0.5, 0.8687]], "relaxed_in": "r²SCAN", "starting_structure": "a calculated one from the Alexandria database"}, "ground_state": {"method": "r²SCAN", "program": "dft", "energy_above_hull_meV_per_atom": 68, "magnetic_order": "none"}, "notes_on_the_results": {"notes": ["The plasma frequency is 4.41 eV in the ab plane and 2.92 along c, with a root mean square of 3.98. On their own k-mesh, these sums have 0.57 states per eV and atom at the Fermi level.", "The resistivity times λ is 12.5 × 10⁻¹⁶ Ω m² in the ab plane and 28.8 along c, with a harmonic mean of 15.4."]}, "run_times": {"this_property": ["r²SCAN single point with band energies (10 atoms, 256 k-points, bands at 50 k-points): 35 s on 4 vCPUs (Intel Xeon).", "r²SCAN single point with band energies, 6 runs (10 atoms, 256 k-points): from 7 s (bands at 115 k-points) to 72 s (bands at 320 k-points) on 16 vCPUs, summing to 3.1 min.", "BoltzTraP2, band interpolation and Boltzmann transport, 4 runs (10 atoms, 7 bands): from 4 s (50 irreducible k-points) to 7 s (693 irreducible k-points) on 4 vCPUs, summing to 21 s.", "Together these used 54 vCPU-minutes."]}}